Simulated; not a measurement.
{"formula": "YAg3Pd4O12", "space_group": "Im-3", "property": "orbital make-up of the electronic states", "method": {"name": "r²SCAN, with Löwdin's projections of the states", "program": "our DFT code", "known_error": "In our tests on 61 crystals, our DFT code and VASP agreed within 0.05 eV on a centre and 1 point on a share nine times in ten, but another choice of orbitals often changes a share by 10 to 60% of itself, and typically moves a centre by 0.1 eV, or by 0.3 for an early metal's d and 0.7 for a metal's p."}, "notes": ["Our DFT code projects the states on free atoms' orbitals, made orthogonal by Löwdin's method, and our own script averages over energy, so counts and shares are approximate.", "A shell's centre is the mean energy of the middle 80% of its filled states, over all its element's atoms, and its marks are the means around their 10% and 90% points. Its count includes its share of the bonds, so a formally empty shell has one too.", "What a shell has below the lowest energy that is counted, as in the 2s bands of N, O and F, is left out, so its count can be short.", "Energies are from the Fermi level, and states are counted down to −12 eV. A shell may have gaps between its marks, so its centre is a mean and needn't be a level. Weight in a distant band can pull a mark far out, and the centre too.", "Densities of states are of both spins, and are converged to about 5%, except beside narrow peaks and in dips. Those at the Fermi level are averaged over about 0.1 eV, so beside a steep edge they take in its tail.", "The rest of the states lies in shells that aren't named, such as most elements' outer s, or in no orbital, as between the atoms. Most metals' empty p shells aren't projected on, so their neighbours' counts and shares take in part of that weight.", "The d shell of Y is wide enough to take in part of the neighbours' states, so its weight in the filled states and at the Fermi level can be too high."], "caution": "The crystal's structure or ground state is in some doubt; see the notes after the results.", "structure": {"cell": {"a": 7.678}, "sites": [["Ag", "6b", 0, 0.5, 0.5], ["Y", "2a", 0, 0, 0], ["Pd", "8c", 0.25, 0.25, 0.25], ["O", "24g", 0, 0.1703, 0.2897]], "relaxed_in": "r²SCAN", "starting_structure": "a calculated one from the Open Quantum Materials Database"}, "values": {"filled_shells": {"Ag 4d": {"electrons_per_atom": 9.3, "centre_eV": -4.3, "lower_mark_eV": -6.6, "upper_mark_eV": -2.3}, "Y 4d": {"electrons_per_atom": 1.0, "centre_eV": -4.06, "lower_mark_eV": -7.1, "upper_mark_eV": -1.4}, "Pd 4d": {"electrons_per_atom": 8.0, "centre_eV": -4.05, "lower_mark_eV": -7.1, "upper_mark_eV": -1.2}, "O 2p": {"electrons_per_atom": 4.9, "centre_eV": -4.21, "lower_mark_eV": -7.0, "upper_mark_eV": -1.5}}, "states_at_the_fermi_level_per_eV_per_atom": 0.47, "mean_states_per_eV_per_atom_in_ranges_from_the_fermi_level": {"−1.5 to 0 eV": 0.41, "−0.3 to 0 eV": 0.51, "0 to 0.3 eV": 0.61, "0 to 1.5 eV": 0.37}, "shares_at_the_fermi_level_percent": {"O 2p": 42, "Pd 4d": 32, "Ag 4d": 16, "Y 4d": 1, "the rest": 9}, "states_at_the_fermi_level_per_eV_per_atom_of_its_element": {"Ag 4d": 0.49, "Y 4d": 0.08, "Pd 4d": 0.77, "O 2p": 0.33}}, "ground_state": {"method": "r²SCAN", "program": "our DFT code", "energy_above_hull_meV_per_atom": 72, "magnetic_order": "none"}, "notes_on_the_results": {"notes": ["Within 1.5 eV of the Fermi level the density of states, per eV and atom and averaged over about 0.1 eV, is highest (1.23) at −1.40 eV. It stays above half of that from −1.68 to −1.12 eV, which reaches beyond those 1.5 eV. Unaveraged, it is under 0.002, as in a gap or a very light band, from about −1.03 to −0.43 eV.", "The remaining notes are on the crystal's structure and ground state.", "By the formula's charges, there are holes on its Ag or its anions, which r²SCAN may spread too far. So the real crystal may have moments or a gap, as most other salts with such holes do in our calculations."]}, "run_times": {"this_property": ["Our DFT code, r²SCAN single point with density of states (20 atoms, 7×7×7 k-mesh, 12×12×12 k-mesh for the density of states): 36 s on 16 vCPUs (Intel Xeon)."]}}